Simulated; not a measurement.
{"formula": "WTe2", "space_group": "Pmn2_1", "property": "lattice thermal conductivity", "of": {"temperature_K": 600}, "method": {"name": "the phonons' Boltzmann equation with three-phonon, four-phonon and isotope scattering but none by electrons, and wave-like tunnelling between branches, on forces from r²SCAN+rVV10", "program": "The DFT code, phono3py 4.13 and FourPhonon 1.3, with our own scripts for the force constants", "known_error": "In our test on six metals, against the lattice's part in published calculations that have the electrons' scattering, three came within 15% and three were about 2 to 4 times too high, and four carbides and nitrides that we checked for their high values were 4 to 9 times too high."}, "notes": ["The conductivity is a mean over directions, for the perfect lattice as it is at 0 K, whether or not that survives to this temperature.", "The force constants were fitted to the forces in 118 randomly displaced supercells, without the long-range forces of Born charges, which need a gap.", "Across weak bonds the value is the least sure: in three layered crystals, other random supercells moved it by 11 to 24%, and the ratio of the best direction to the worst by up to 37%.", "The strongest bonds set the cubic forces' share, which says little of a loosely held atom.", "The carriers' medians are weighted by the heat that each mode carries, and that of the free path needn't be the product of the other two. These medians follow whichever modes still carry the heat, so more scattering can raise them.", "The carriers' speed along a direction is only its part that way, and the figures that name no direction are of the mean.", "Branches are counted from the lowest at each wavevector.", "The phonons' mesh has 765 wavevectors, and a listed mode's share of the heat is that of all its equivalent wavevectors together. The modes nearest Γ also stand for the longer waves that the mesh misses, so their shares, and those of the lowest frequencies, depend on the mesh.", "Tunnelling between branches is in the conductivity, and is left out of the shares of the heat and of the medians. Tunnelling isn't calculated again for any figure in grains, with one isotope or without four-phonon scattering.", "The grains' walls are taken to scatter every phonon.", "The heat capacity and the diffusivity too are the vibrations' alone.", "The supercells' electrons are smeared by 0.2 eV, which weakens any anomaly that comes from the Fermi surface.", "Wavevectors q are in the reciprocal axes of the conventional cell.", "The values leave out spin–orbit coupling."], "caution": "Some of these results are doubtful; see the notes after them.", "structure": {"cell": {"a": 3.5, "b": 6.278, "c": 14.379}, "sites": [["W", "2a", 0, 0.0565, 0], ["W", "2a", 0, 0.5882, 0.4852], ["Te", "2a", 0, 0.1921, 0.3914], ["Te", "2a", 0, 0.3144, 0.8481], ["Te", "2a", 0, 0.6603, 0.0938], ["Te", "2a", 0, 0.8453, 0.6372]], "relaxed_in": "r²SCAN+rVV10", "starting_structure": "a calculated one from the Materials Project"}, "values": {"conductivity_W_per_m_K": 4.6, "conductivity_by_axis_W_per_m_K": {"a": 5.7, "b": 7.3, "c": 0.61}, "isotopically_pure_conductivity_W_per_m_K": 4.6, "conductivity_in_100_nm_grains_W_per_m_K": 3.1, "lattice_thermal_diffusivity_mm2_per_s": 2.9, "isochoric_heat_capacity_MJ_per_m3_K": 1.56, "heat_carriers": {"median_free_path_nm": 33, "median_speed_km_per_s": 2.0, "median_lifetime_ps": 12, "percent_of_heat_capacity_that_carries_half_the_heat": 2.7}, "heat_carriers_along_the_best_direction": {"median_speed_km_per_s": 1.9, "median_lifetime_ps": 10, "percent_of_heat_capacity_that_carries_half_the_heat": 1.6}, "heat_carriers_along_the_worst_direction": {"median_speed_km_per_s": 1.1, "median_lifetime_ps": 65, "percent_of_heat_capacity_that_carries_half_the_heat": 0.07}, "frequency_below_which_heat_is_carried_cm-1": {"50%": 41, "90%": 90}, "percent_of_heat_by_frequency_cm-1": {"0 to 20": 14, "20 to 40": 34, "40 to 60": 20, "60 to 80": 18, "80 to 100": 6, "100 to 120": 3, "120 to 140": 3, "over 140": 3}, "percent_of_heat_by_branch": {"1": 17, "2": 14, "3": 12, "4": 11, "5": 16, "6": 11, "7 to 36": 18}, "modes_that_carry_the_most_heat": [{"branch": 5, "at": "q = (0, 1/9, 1/5)", "equivalent_wavevectors": 4, "frequency_cm-1": 25, "speed_km_per_s": 3.8, "lifetime_ps": 47, "percent_of_heat": 1.9}, {"branch": 5, "at": "q = (0, 1/9, 2/5)", "equivalent_wavevectors": 4, "frequency_cm-1": 26, "speed_km_per_s": 4.1, "lifetime_ps": 45, "percent_of_heat": 1.6}, {"branch": 3, "at": "q = (0, 1/9, 0)", "equivalent_wavevectors": 2, "frequency_cm-1": 25, "speed_km_per_s": 4.1, "lifetime_ps": 51, "percent_of_heat": 1.5}, {"branch": 5, "at": "q = (1/17, 1/9, 1/5)", "equivalent_wavevectors": 8, "frequency_cm-1": 33, "speed_km_per_s": 3.8, "lifetime_ps": 21, "percent_of_heat": 1.5}, {"branch": 4, "at": "q = (1/17, 0, 1/5)", "equivalent_wavevectors": 4, "frequency_cm-1": 22, "speed_km_per_s": 3.2, "lifetime_ps": 41, "percent_of_heat": 1.1}, {"branch": 5, "at": "q = (1/17, 1/9, 2/5)", "equivalent_wavevectors": 8, "frequency_cm-1": 34, "speed_km_per_s": 3.6, "lifetime_ps": 19, "percent_of_heat": 1.0}, {"branch": 2, "at": "q = (1/17, 0, 1/5)", "equivalent_wavevectors": 4, "frequency_cm-1": 14, "speed_km_per_s": 2.4, "lifetime_ps": 67, "percent_of_heat": 1.0}, {"branch": 6, "at": "q = (0, 1/9, 2/5)", "equivalent_wavevectors": 4, "frequency_cm-1": 26, "speed_km_per_s": 3.7, "lifetime_ps": 38, "percent_of_heat": 1.0}], "heat_capacity_weighted_anharmonic_linewidth_percent_of_frequency": 1.4, "cubic_forces_at_classical_thermal_displacements_percent_of_harmonic": 21, "four_phonon_percent_of_heat_carrying_phonons_scattering": 4, "tunnelling_percent_of_conductivity": 1}, "ground_state": {"method": "r²SCAN+rVV10", "program": "dft", "energy_above_hull_meV_per_atom": 0, "magnetic_order": "none"}, "notes_on_the_results": {"notes": ["In r²SCAN+rVV10 the crystal has no gap, or one of under 0.1 eV. Heat that electrons carry, which is most of a good metal's, is left out, and so is their scattering of phonons. In our test, InAs, InSb and black phosphorus, whose calculated gaps are under 0.1 eV, came within 13% of their measured conductivities. Cu, TiC and θ-TaN came within 15% of the lattice's part in published calculations that have that scattering, but W was 4 times as high. Al was about 2 to 3.5 times as high as published even without it.", "The conductivity would be 6% higher without four-phonon scattering, and 10% lower in the relaxation-time approximation.", "Our own correction for the longest sound waves, which phono3py's mesh samples poorly, gives 7% of the conductivity.", "In its harmonic spectrum, by frozen waves, a mode at Γ or on the zone's boundary is too soft, beside the calculation's noise, to be sure of its frequency or that it's real.", "The remaining notes are on the crystal's structure and ground state.", "The ground state's bands, in r²SCAN+rVV10, touch or overlap only slightly, and that functional can close a real gap."]}, "run_times": {"this_property": ["Drawing of randomly displaced supercells: 2 s on 4 vCPUs (AMD EPYC).", "r²SCAN+rVV10 single point, 122 runs: from 33 s (36 atoms, 28 k-points) to 11 min (60 atoms, 36 k-points) on 16 vCPUs, summing to 3.1 h.", "phono3py and FourPhonon, phonon Boltzmann transport with three-phonon scattering and randomly sampled four-phonon processes, after a fit of force constants to given forces (12 atoms, 765 three-phonon q-points): 4.5 min on 16 vCPUs (AMD EPYC).", "Together these used 51 vCPU-hours."]}}